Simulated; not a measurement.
{"formula": "YP5O14", "space_group": "C2/c", "property": "infrared spectrum", "method": {"name": "r²SCAN, from the harmonic vibrations at Γ and the Born charges", "program": "dft", "known_error": "In our tests of r²SCAN on 200 measured infrared and Raman lines of 41 crystals, half of the frequencies were within 1.6% and nine in ten within 7%, soft ones worst, but no intensity was compared with a measurement."}, "notes": ["By symmetry, the optical modes are 59Ag + 61Bg, seen in Raman spectra alone; and 58Au + 59Bu, seen in infrared spectra alone.", "Only a few kinds of bond are examined in naming a mode's motion, so it may also stretch others.", "The lines are at their harmonic, transverse frequencies. Stability away from Γ wasn't calculated. Intensities are areas, averaged over directions and for a mole of the formula as it's written. A relative one has the largest as 100, and is null where symmetry forbids the line. Brackets give the direction of the field that is absorbed. Only the main shares of the kinetic energy are given.", "The remaining notes are on the crystal's structure and ground state.", "The gap in r²SCAN is typically 20 to 30% too narrow, by our tests."], "caution": "Some of these results are doubtful; see the notes after them.", "values": {"infrared_active_lines": 117, "strongest_line_cm-1": 987, "its_intensity_km_per_mol": 1282, "total_intensity_km_per_mol": 15527, "highest_polar_longitudinal_frequency_cm-1": 1401, "lines": [{"frequency_cm-1": 54, "symmetry": "Ag", "relative_intensity": null, "raman_active": true, "kinetic_energy": "O 66%, P 25%"}, {"frequency_cm-1": 63, "symmetry": "Bg", "relative_intensity": null, "raman_active": true, "kinetic_energy": "O 76%, P 20%"}, {"frequency_cm-1": 63, "symmetry": "Bu (⊥ b)", "relative_intensity": 0, "raman_active": false, "kinetic_energy": "O 61%, Y 22%, P 16%"}, {"frequency_cm-1": 67, "symmetry": "Bg", "relative_intensity": null, "raman_active": true, "kinetic_energy": "O 68%, P 17%"}, {"frequency_cm-1": 77, "symmetry": "Au (∥ b)", "relative_intensity": 0, "raman_active": false, "kinetic_energy": "O 63%, P 23%"}, {"frequency_cm-1": 78, "symmetry": "Ag", "relative_intensity": null, "raman_active": true, "kinetic_energy": "O 72%, P 25%"}, {"frequency_cm-1": 79, "symmetry": "Bg", "relative_intensity": null, "raman_active": true, "kinetic_energy": "O 64%, P 20%, Y 16%"}, {"frequency_cm-1": 80, "symmetry": "Bu (⊥ b)", "relative_intensity": 0, "raman_active": false, "kinetic_energy": "O 64%, P 24%"}, {"frequency_cm-1": 82, "symmetry": "Ag", "relative_intensity": null, "raman_active": true, "kinetic_energy": "O 59%, P 30%"}, {"frequency_cm-1": 82, "symmetry": "Bg", "relative_intensity": null, "raman_active": true, "kinetic_energy": "O 61%, P 29%"}, {"frequency_cm-1": 83, "symmetry": "Bu (⊥ b)", "relative_intensity": 0, "raman_active": false, "kinetic_energy": "O 69%, P 24%"}, {"frequency_cm-1": 92, "symmetry": "Au (∥ b)", "relative_intensity": 0, "raman_active": false, "kinetic_energy": "O 87%"}, {"frequency_cm-1": 94, "symmetry": "Ag", "relative_intensity": null, "raman_active": true, "kinetic_energy": "O 72%, P 17%"}, {"frequency_cm-1": 98, "symmetry": "Bu (⊥ b)", "relative_intensity": 0, "raman_active": false, "kinetic_energy": "O 71%, P 17%"}, {"frequency_cm-1": 100, "symmetry": "Au (∥ b)", "relative_intensity": 0, "raman_active": false, "kinetic_energy": "O 66%, P 32%"}, {"frequency_cm-1": 103, "symmetry": "Bg", "relative_intensity": null, "raman_active": true, "kinetic_energy": "O 73%, P 17%"}, {"frequency_cm-1": 113, "symmetry": "Bu (⊥ b)", "relative_intensity": 0, "raman_active": false, "kinetic_energy": "O 70%, P 19%"}, {"frequency_cm-1": 114, "symmetry": "Au (∥ b)", "relative_intensity": 0, "raman_active": false, "kinetic_energy": "O 68%, P 30%"}, {"frequency_cm-1": 117, "symmetry": "Ag", "relative_intensity": null, "raman_active": true, "kinetic_energy": "O 54%, P 31%, Y 16%"}, {"frequency_cm-1": 117, "symmetry": "Au (∥ b)", "relative_intensity": 0, "raman_active": false, "kinetic_energy": "O 68%, P 19%"}, {"frequency_cm-1": 117, "symmetry": "Bg", "relative_intensity": null, "raman_active": true, "kinetic_energy": "O 61%, Y 21%, P 18%"}, {"frequency_cm-1": 126, "symmetry": "Bg", "relative_intensity": null, "raman_active": true, "kinetic_energy": "O 55%, P 29%, Y 16%"}, {"frequency_cm-1": 129, "symmetry": "Ag", "relative_intensity": null, "raman_active": true, "kinetic_energy": "O 65%, P 19%, Y 16%"}, {"frequency_cm-1": 131, "symmetry": "Bg", "relative_intensity": null, "raman_active": true, "kinetic_energy": "O 65%, P 26%"}, {"frequency_cm-1": 132, "symmetry": "Ag", "relative_intensity": null, "raman_active": true, "kinetic_energy": "O 81%, P 17%"}, {"frequency_cm-1": 134, "symmetry": "Au (∥ b)", "relative_intensity": 0, "raman_active": false, "kinetic_energy": "O 79%, P 15%"}, {"frequency_cm-1": 137, "symmetry": "Ag", "relative_intensity": null, "raman_active": true, "kinetic_energy": "O 76%, P 20%"}, {"frequency_cm-1": 139, "symmetry": "Bu (⊥ b)", "relative_intensity": 0, "raman_active": false, "kinetic_energy": "O 73%, Y 16%"}, {"frequency_cm-1": 140, "symmetry": "Au (∥ b)", "relative_intensity": 0, "raman_active": false, "kinetic_energy": "O 72%, P 28%"}, {"frequency_cm-1": 144, "symmetry": "Bg", "relative_intensity": null, "raman_active": true, "kinetic_energy": "O 69%, P 25%"}, {"frequency_cm-1": 146, "symmetry": "Bu (⊥ b)", "relative_intensity": 0, "raman_active": false, "kinetic_energy": "O 73%, P 19%"}, {"frequency_cm-1": 147, "symmetry": "Bg", "relative_intensity": null, "raman_active": true, "kinetic_energy": "O 59%, Y 23%, P 18%"}, {"frequency_cm-1": 157, "symmetry": "Au (∥ b)", "relative_intensity": 0, "raman_active": false, "kinetic_energy": "O 83%"}, {"frequency_cm-1": 159, "symmetry": "Ag", "relative_intensity": null, "raman_active": true, "kinetic_energy": "O 73%, P 19%"}, {"frequency_cm-1": 161, "symmetry": "Bu (⊥ b)", "relative_intensity": 2, "raman_active": false, "kinetic_energy": "O 66%, Y 18%, P 16%"}, {"frequency_cm-1": 165, "symmetry": "Ag", "relative_intensity": null, "raman_active": true, "kinetic_energy": "O 83%, P 15%"}, {"frequency_cm-1": 166, "symmetry": "Bu (⊥ b)", "relative_intensity": 4, "raman_active": false, "kinetic_energy": "O 61%, P 20%, Y 18%"}, {"frequency_cm-1": 169, "symmetry": "Bg", "relative_intensity": null, "raman_active": true, "kinetic_energy": "O 67%, Y 20%"}, {"frequency_cm-1": 170, "symmetry": "Au (∥ b)", "relative_intensity": 0, "raman_active": false, "kinetic_energy": "O 71%, P 29%"}, {"frequency_cm-1": 175, "symmetry": "Ag", "relative_intensity": null, "raman_active": true, "kinetic_energy": "O 69%, P 26%"}, {"frequency_cm-1": 182, "symmetry": "Bg", "relative_intensity": null, "raman_active": true, "kinetic_energy": "O 48%, Y 41%"}, {"frequency_cm-1": 185, "symmetry": "Au (∥ b)", "relative_intensity": 0, "raman_active": false, "kinetic_energy": "O 73%, P 20%"}, {"frequency_cm-1": 185, "symmetry": "Bu (⊥ b)", "relative_intensity": 2, "raman_active": false, "kinetic_energy": "O 54%, Y 40%"}, {"frequency_cm-1": 186, "symmetry": "Bg", "relative_intensity": null, "raman_active": true, "kinetic_energy": "O 68%, Y 20%"}, {"frequency_cm-1": 188, "symmetry": "Bu (⊥ b)", "relative_intensity": 7, "raman_active": false, "kinetic_energy": "Y 52%, O 39%"}, {"frequency_cm-1": 189, "symmetry": "Bg", "relative_intensity": null, "raman_active": true, "kinetic_energy": "Y 46%, O 44%"}, {"frequency_cm-1": 189, "symmetry": "Ag", "relative_intensity": null, "raman_active": true, "kinetic_energy": "O 85%"}, {"frequency_cm-1": 190, "symmetry": "Ag", "relative_intensity": null, "raman_active": true, "kinetic_energy": "Y 50%, O 38%"}, {"frequency_cm-1": 194, "symmetry": "Bu (⊥ b)", "relative_intensity": 7, "raman_active": false, "kinetic_energy": "O 56%, Y 28%, P 15%"}, {"frequency_cm-1": 195, "symmetry": "Au (∥ b)", "relative_intensity": 9, "raman_active": false, "kinetic_energy": "Y 53%, O 38%"}, {"frequency_cm-1": 199, "symmetry": "Bu (⊥ b)", "relative_intensity": 2, "raman_active": false, "kinetic_energy": "O 71%, Y 20%"}, {"frequency_cm-1": 201, "symmetry": "Bg", "relative_intensity": null, "raman_active": true, "kinetic_energy": "O 78%"}, {"frequency_cm-1": 202, "symmetry": "Au (∥ b)", "relative_intensity": 4, "raman_active": false, "kinetic_energy": "O 65%, Y 23%"}, {"frequency_cm-1": 207, "symmetry": "Bu (⊥ b)", "relative_intensity": 12, "raman_active": false, "kinetic_energy": "Y 47%, O 45%"}, {"frequency_cm-1": 208, "symmetry": "Bg", "relative_intensity": null, "raman_active": true, "kinetic_energy": "Y 67%, O 25%"}, {"frequency_cm-1": 211, "symmetry": "Au (∥ b)", "relative_intensity": 1, "raman_active": false, "kinetic_energy": "O 74%, Y 17%"}, {"frequency_cm-1": 212, "symmetry": "Ag", "relative_intensity": null, "raman_active": true, "kinetic_energy": "O 81%"}, {"frequency_cm-1": 217, "symmetry": "Ag", "relative_intensity": null, "raman_active": true, "kinetic_energy": "O 67%, Y 20%"}, {"frequency_cm-1": 222, "symmetry": "Au (∥ b)", "relative_intensity": 0, "raman_active": false, "kinetic_energy": "O 80%"}, {"frequency_cm-1": 225, "symmetry": "Bg", "relative_intensity": null, "raman_active": true, "kinetic_energy": "O 74%, P 16%"}, {"frequency_cm-1": 228, "symmetry": "Au (∥ b)", "relative_intensity": 3, "raman_active": false, "kinetic_energy": "O 75%, P 21%"}, {"frequency_cm-1": 230, "symmetry": "Bu (⊥ b)", "relative_intensity": 2, "raman_active": false, "kinetic_energy": "O 85%"}, {"frequency_cm-1": 232, "symmetry": "Bg", "relative_intensity": null, "raman_active": true, "kinetic_energy": "O 83%, P 15%"}, {"frequency_cm-1": 235, "symmetry": "Ag", "relative_intensity": null, "raman_active": true, "kinetic_energy": "O 75%, P 21%"}, {"frequency_cm-1": 236, "symmetry": "Bu (⊥ b)", "relative_intensity": 1, "raman_active": false, "kinetic_energy": "O 77%, P 18%"}, {"frequency_cm-1": 237, "symmetry": "Bg", "relative_intensity": null, "raman_active": true, "kinetic_energy": "O 74%, Y 15%"}, {"frequency_cm-1": 238, "symmetry": "Bu (⊥ b)", "relative_intensity": 2, "raman_active": false, "kinetic_energy": "O 85%"}, {"frequency_cm-1": 240, "symmetry": "Ag", "relative_intensity": null, "raman_active": true, "kinetic_energy": "O 77%, P 17%"}, {"frequency_cm-1": 243, "symmetry": "Au (∥ b)", "relative_intensity": 2, "raman_active": false, "kinetic_energy": "O 82%"}, {"frequency_cm-1": 252, "symmetry": "Bu (⊥ b)", "relative_intensity": 4, "raman_active": false, "kinetic_energy": "O 67%, Y 17%, P 17%"}, {"frequency_cm-1": 253, "symmetry": "Bg", "relative_intensity": null, "raman_active": true, "kinetic_energy": "O 76%"}, {"frequency_cm-1": 257, "symmetry": "Au (∥ b)", "relative_intensity": 0, "raman_active": false, "kinetic_energy": "O 84%"}, {"frequency_cm-1": 267, "symmetry": "Ag", "relative_intensity": null, "raman_active": true, "kinetic_energy": "O 85%"}, {"frequency_cm-1": 269, "symmetry": "Bu (⊥ b)", "relative_intensity": 1, "raman_active": false, "kinetic_energy": "O 77%"}, {"frequency_cm-1": 272, "symmetry": "Ag", "relative_intensity": null, "raman_active": true, "kinetic_energy": "O 69%, P 25%"}, {"frequency_cm-1": 273, "symmetry": "Bg", "relative_intensity": null, "raman_active": true, "kinetic_energy": "O 69%, P 27%"}, {"frequency_cm-1": 274, "symmetry": "Au (∥ b)", "relative_intensity": 0, "raman_active": false, "kinetic_energy": "O 74%, P 20%"}, {"frequency_cm-1": 284, "symmetry": "Au (∥ b)", "relative_intensity": 0, "raman_active": false, "kinetic_energy": "O 82%"}, {"frequency_cm-1": 289, "symmetry": "Bg", "relative_intensity": null, "raman_active": true, "kinetic_energy": "O 85%"}, {"frequency_cm-1": 290, "symmetry": "Bu (⊥ b)", "relative_intensity": 0, "raman_active": false, "kinetic_energy": "O 88%"}, {"frequency_cm-1": 292, "symmetry": "Ag", "relative_intensity": null, "raman_active": true, "kinetic_energy": "O 84%"}, {"frequency_cm-1": 302, "symmetry": "Ag", "relative_intensity": null, "raman_active": true, "kinetic_energy": "O 88%"}, {"frequency_cm-1": 304, "symmetry": "Bg", "relative_intensity": null, "raman_active": true, "kinetic_energy": "O 84%"}, {"frequency_cm-1": 306, "symmetry": "Bu (⊥ b)", "relative_intensity": 5, "raman_active": false, "kinetic_energy": "O 87%"}, {"frequency_cm-1": 308, "symmetry": "Au (∥ b)", "relative_intensity": 1, "raman_active": false, "kinetic_energy": "O 91%"}, {"frequency_cm-1": 314, "symmetry": "Bu (⊥ b)", "relative_intensity": 2, "raman_active": false, "kinetic_energy": "O 77%, P 22%"}, {"frequency_cm-1": 329, "symmetry": "Au (∥ b)", "relative_intensity": 0, "raman_active": false, "kinetic_energy": "O 90%"}, {"frequency_cm-1": 331, "symmetry": "Bg", "relative_intensity": null, "raman_active": true, "kinetic_energy": "O 82%, P 16%"}, {"frequency_cm-1": 333, "symmetry": "Ag", "relative_intensity": null, "raman_active": true, "kinetic_energy": "O 86%"}, {"frequency_cm-1": 344, "symmetry": "Ag", "relative_intensity": null, "raman_active": true, "kinetic_energy": "O 90%"}, {"frequency_cm-1": 345, "symmetry": "Bu (⊥ b)", "relative_intensity": 0, "raman_active": false, "kinetic_energy": "O 94%"}, {"frequency_cm-1": 345, "symmetry": "Au (∥ b)", "relative_intensity": 5, "raman_active": false, "kinetic_energy": "O 88%"}, {"frequency_cm-1": 345, "symmetry": "Bg", "relative_intensity": null, "raman_active": true, "kinetic_energy": "O 90%"}, {"frequency_cm-1": 349, "symmetry": "Bu (⊥ b)", "relative_intensity": 2, "raman_active": false, "kinetic_energy": "O 91%"}, {"frequency_cm-1": 351, "symmetry": "Bg", "relative_intensity": null, "raman_active": true, "kinetic_energy": "O 93%"}, {"frequency_cm-1": 358, "symmetry": "Bg", "relative_intensity": null, "raman_active": true, "kinetic_energy": "O 86%"}, {"frequency_cm-1": 359, "symmetry": "Au (∥ b)", "relative_intensity": 2, "raman_active": false, "kinetic_energy": "O 87%"}, {"frequency_cm-1": 361, "symmetry": "Ag", "relative_intensity": null, "raman_active": true, "kinetic_energy": "O 86%"}, {"frequency_cm-1": 370, "symmetry": "Bu (⊥ b)", "relative_intensity": 13, "raman_active": false, "kinetic_energy": "O 85%"}, {"frequency_cm-1": 375, "symmetry": "Ag", "relative_intensity": null, "raman_active": true, "kinetic_energy": "O 86%"}, {"frequency_cm-1": 384, "symmetry": "Au (∥ b)", "relative_intensity": 2, "raman_active": false, "kinetic_energy": "O 88%"}, {"frequency_cm-1": 390, "symmetry": "Au (∥ b)", "relative_intensity": 0, "raman_active": false, "kinetic_energy": "O 82%, P 18%"}, {"frequency_cm-1": 395, "symmetry": "Bu (⊥ b)", "relative_intensity": 2, "raman_active": false, "kinetic_energy": "O 88%"}, {"frequency_cm-1": 395, "symmetry": "Ag", "relative_intensity": null, "raman_active": true, "kinetic_energy": "O 80%, P 19%"}, {"frequency_cm-1": 397, "symmetry": "Bg", "relative_intensity": null, "raman_active": true, "kinetic_energy": "O 89%"}, {"frequency_cm-1": 400, "symmetry": "Au (∥ b)", "relative_intensity": 3, "raman_active": false, "kinetic_energy": "O 85%, P 15%"}, {"frequency_cm-1": 400, "symmetry": "Bg", "relative_intensity": null, "raman_active": true, "kinetic_energy": "O 81%, P 18%"}, {"frequency_cm-1": 401, "symmetry": "Bu (⊥ b)", "relative_intensity": 1, "raman_active": false, "kinetic_energy": "O 85%"}, {"frequency_cm-1": 403, "symmetry": "Ag", "relative_intensity": null, "raman_active": true, "kinetic_energy": "O 85%"}, {"frequency_cm-1": 414, "symmetry": "Bu (⊥ b)", "relative_intensity": 10, "raman_active": false, "kinetic_energy": "O 84%"}, {"frequency_cm-1": 419, "symmetry": "Bg", "relative_intensity": null, "raman_active": true, "kinetic_energy": "O 92%"}, {"frequency_cm-1": 421, "symmetry": "Ag", "relative_intensity": null, "raman_active": true, "kinetic_energy": "O 84%, P 16%"}, {"frequency_cm-1": 422, "symmetry": "Au (∥ b)", "relative_intensity": 5, "raman_active": false, "kinetic_energy": "O 80%, P 19%"}, {"frequency_cm-1": 434, "symmetry": "Au (∥ b)", "relative_intensity": 11, "raman_active": false, "kinetic_energy": "O 71%, P 29%"}, {"frequency_cm-1": 434, "symmetry": "Ag", "relative_intensity": null, "raman_active": true, "kinetic_energy": "O 73%, P 27%"}, {"frequency_cm-1": 439, "symmetry": "Bu (⊥ b)", "relative_intensity": 23, "raman_active": false, "kinetic_energy": "O 68%, P 32%"}, {"frequency_cm-1": 444, "symmetry": "Bu (⊥ b)", "relative_intensity": 7, "raman_active": false, "kinetic_energy": "O 60%, P 40%"}, {"frequency_cm-1": 446, "symmetry": "Bg", "relative_intensity": null, "raman_active": true, "kinetic_energy": "O 59%, P 40%"}, {"frequency_cm-1": 452, "symmetry": "Ag", "relative_intensity": null, "raman_active": true, "kinetic_energy": "O 73%, P 27%"}, {"frequency_cm-1": 454, "symmetry": "Au (∥ b)", "relative_intensity": 5, "raman_active": false, "kinetic_energy": "O 69%, P 31%"}, {"frequency_cm-1": 454, "symmetry": "Bu (⊥ b)", "relative_intensity": 13, "raman_active": false, "kinetic_energy": "O 62%, P 37%"}, {"frequency_cm-1": 457, "symmetry": "Au (∥ b)", "relative_intensity": 3, "raman_active": false, "kinetic_energy": "O 73%, P 27%"}, {"frequency_cm-1": 458, "symmetry": "Bg", "relative_intensity": null, "raman_active": true, "kinetic_energy": "O 66%, P 33%"}, {"frequency_cm-1": 459, "symmetry": "Ag", "relative_intensity": null, "raman_active": true, "kinetic_energy": "O 69%, P 31%"}, {"frequency_cm-1": 465, "symmetry": "Bg", "relative_intensity": null, "raman_active": true, "kinetic_energy": "O 69%, P 31%"}, {"frequency_cm-1": 465, "symmetry": "Au (∥ b)", "relative_intensity": 0, "raman_active": false, "kinetic_energy": "O 67%, P 33%"}, {"frequency_cm-1": 467, "symmetry": "Bu (⊥ b)", "relative_intensity": 44, "raman_active": false, "kinetic_energy": "O 70%, P 30%"}, {"frequency_cm-1": 473, "symmetry": "Au (∥ b)", "relative_intensity": 45, "raman_active": false, "kinetic_energy": "O 68%, P 32%"}, {"frequency_cm-1": 475, "symmetry": "Ag", "relative_intensity": null, "raman_active": true, "kinetic_energy": "O 69%, P 30%"}, {"frequency_cm-1": 484, "symmetry": "Bu (⊥ b)", "relative_intensity": 4, "raman_active": false, "kinetic_energy": "O 70%, P 30%"}, {"frequency_cm-1": 484, "symmetry": "Ag", "relative_intensity": null, "raman_active": true, "kinetic_energy": "O 72%, P 28%"}, {"frequency_cm-1": 485, "symmetry": "Bg", "relative_intensity": null, "raman_active": true, "kinetic_energy": "O 72%, P 27%"}, {"frequency_cm-1": 493, "symmetry": "Bg", "relative_intensity": null, "raman_active": true, "kinetic_energy": "O 73%, P 25%"}, {"frequency_cm-1": 508, "symmetry": "Bg", "relative_intensity": null, "raman_active": true, "kinetic_energy": "O 90%"}, {"frequency_cm-1": 510, "symmetry": "Bu (⊥ b)", "relative_intensity": 1, "raman_active": false, "kinetic_energy": "O 90%"}, {"frequency_cm-1": 515, "symmetry": "Ag", "relative_intensity": null, "raman_active": true, "kinetic_energy": "O 78%, P 22%"}, {"frequency_cm-1": 517, "symmetry": "Au (∥ b)", "relative_intensity": 0, "raman_active": false, "kinetic_energy": "O 82%, P 18%"}, {"frequency_cm-1": 517, "symmetry": "Bg", "relative_intensity": null, "raman_active": true, "kinetic_energy": "O 71%, P 29%"}, {"frequency_cm-1": 520, "symmetry": "Bu (⊥ b)", "relative_intensity": 0, "raman_active": false, "kinetic_energy": "O 70%, P 30%"}, {"frequency_cm-1": 530, "symmetry": "Ag", "relative_intensity": null, "raman_active": true, "kinetic_energy": "O 68%, P 31%"}, {"frequency_cm-1": 533, "symmetry": "Au (∥ b)", "relative_intensity": 0, "raman_active": false, "kinetic_energy": "O 63%, P 36%"}, {"frequency_cm-1": 538, "symmetry": "Bg", "relative_intensity": null, "raman_active": true, "kinetic_energy": "O 68%, P 32%"}, {"frequency_cm-1": 542, "symmetry": "Au (∥ b)", "relative_intensity": 0, "raman_active": false, "kinetic_energy": "O 71%, P 29%"}, {"frequency_cm-1": 543, "symmetry": "Ag", "relative_intensity": null, "raman_active": true, "kinetic_energy": "O 73%, P 27%"}, {"frequency_cm-1": 545, "symmetry": "Bu (⊥ b)", "relative_intensity": 1, "raman_active": false, "kinetic_energy": "O 62%, P 37%"}, {"frequency_cm-1": 548, "symmetry": "Ag", "relative_intensity": null, "raman_active": true, "kinetic_energy": "O 67%, P 32%"}, {"frequency_cm-1": 551, "symmetry": "Bu (⊥ b)", "relative_intensity": 2, "raman_active": false, "kinetic_energy": "O 67%, P 31%"}, {"frequency_cm-1": 551, "symmetry": "Bg", "relative_intensity": null, "raman_active": true, "kinetic_energy": "O 65%, P 34%"}, {"frequency_cm-1": 554, "symmetry": "Au (∥ b)", "relative_intensity": 0, "raman_active": false, "kinetic_energy": "O 73%, P 26%"}, {"frequency_cm-1": 556, "symmetry": "Bu (⊥ b)", "relative_intensity": 13, "raman_active": false, "kinetic_energy": "O 75%, P 25%"}, {"frequency_cm-1": 563, "symmetry": "Ag", "relative_intensity": null, "raman_active": true, "kinetic_energy": "O 76%, P 24%"}, {"frequency_cm-1": 564, "symmetry": "Au (∥ b)", "relative_intensity": 3, "raman_active": false, "kinetic_energy": "O 71%, P 29%"}, {"frequency_cm-1": 570, "symmetry": "Bg", "relative_intensity": null, "raman_active": true, "kinetic_energy": "O 72%, P 27%"}, {"frequency_cm-1": 575, "symmetry": "Au (∥ b)", "relative_intensity": 2, "raman_active": false, "kinetic_energy": "O 75%, P 25%"}, {"frequency_cm-1": 577, "symmetry": "Ag", "relative_intensity": null, "raman_active": true, "kinetic_energy": "O 74%, P 25%"}, {"frequency_cm-1": 580, "symmetry": "Bu (⊥ b)", "relative_intensity": 7, "raman_active": false, "kinetic_energy": "O 73%, P 26%"}, {"frequency_cm-1": 584, "symmetry": "Bg", "relative_intensity": null, "raman_active": true, "kinetic_energy": "O 72%, P 27%"}, {"frequency_cm-1": 648, "symmetry": "Bu (⊥ b)", "relative_intensity": 2, "raman_active": false, "kinetic_energy": "O 53%, P 47%"}, {"frequency_cm-1": 661, "symmetry": "Bg", "relative_intensity": null, "raman_active": true, "kinetic_energy": "P 50%, O 50%"}, {"frequency_cm-1": 667, "symmetry": "Au (∥ b)", "relative_intensity": 1, "raman_active": false, "kinetic_energy": "O 54%, P 46%"}, {"frequency_cm-1": 679, "symmetry": "Ag", "relative_intensity": null, "raman_active": true, "kinetic_energy": "O 53%, P 47%"}, {"frequency_cm-1": 680, "symmetry": "Au (∥ b)", "relative_intensity": 0, "raman_active": false, "kinetic_energy": "O 53%, P 47%"}, {"frequency_cm-1": 687, "symmetry": "Bu (⊥ b)", "relative_intensity": 33, "raman_active": false, "kinetic_energy": "O 61%, P 38%"}, {"frequency_cm-1": 702, "symmetry": "Ag", "relative_intensity": null, "raman_active": true, "kinetic_energy": "P 52%, O 48%", "motion": "stretches P–O"}, {"frequency_cm-1": 713, "symmetry": "Bg", "relative_intensity": null, "raman_active": true, "kinetic_energy": "O 72%, P 28%"}, {"frequency_cm-1": 720, "symmetry": "Ag", "relative_intensity": null, "raman_active": true, "kinetic_energy": "O 56%, P 44%", "motion": "stretches P–O"}, {"frequency_cm-1": 722, "symmetry": "Bu (⊥ b)", "relative_intensity": 6, "raman_active": false, "kinetic_energy": "O 56%, P 44%", "motion": "stretches P–O"}, {"frequency_cm-1": 723, "symmetry": "Au (∥ b)", "relative_intensity": 22, "raman_active": false, "kinetic_energy": "O 56%, P 44%", "motion": "stretches P–O"}, {"frequency_cm-1": 733, "symmetry": "Bg", "relative_intensity": null, "raman_active": true, "kinetic_energy": "P 63%, O 37%", "motion": "stretches P–O"}, {"frequency_cm-1": 736, "symmetry": "Au (∥ b)", "relative_intensity": 0, "raman_active": false, "kinetic_energy": "O 59%, P 41%"}, {"frequency_cm-1": 742, "symmetry": "Bu (⊥ b)", "relative_intensity": 16, "raman_active": false, "kinetic_energy": "P 52%, O 48%", "motion": "stretches P–O"}, {"frequency_cm-1": 745, "symmetry": "Ag", "relative_intensity": null, "raman_active": true, "kinetic_energy": "P 62%, O 38%", "motion": "stretches P–O"}, {"frequency_cm-1": 749, "symmetry": "Bg", "relative_intensity": null, "raman_active": true, "kinetic_energy": "O 57%, P 43%"}, {"frequency_cm-1": 750, "symmetry": "Bg", "relative_intensity": null, "raman_active": true, "kinetic_energy": "P 65%, O 35%", "motion": "stretches P–O"}, {"frequency_cm-1": 753, "symmetry": "Ag", "relative_intensity": null, "raman_active": true, "kinetic_energy": "O 59%, P 41%"}, {"frequency_cm-1": 756, "symmetry": "Au (∥ b)", "relative_intensity": 10, "raman_active": false, "kinetic_energy": "P 61%, O 39%", "motion": "stretches P–O"}, {"frequency_cm-1": 757, "symmetry": "Bu (⊥ b)", "relative_intensity": 4, "raman_active": false, "kinetic_energy": "P 60%, O 40%", "motion": "stretches P–O"}, {"frequency_cm-1": 767, "symmetry": "Ag", "relative_intensity": null, "raman_active": true, "kinetic_energy": "P 55%, O 45%", "motion": "stretches P–O"}, {"frequency_cm-1": 768, "symmetry": "Bg", "relative_intensity": null, "raman_active": true, "kinetic_energy": "P 59%, O 41%", "motion": "stretches P–O"}, {"frequency_cm-1": 771, "symmetry": "Bu (⊥ b)", "relative_intensity": 7, "raman_active": false, "kinetic_energy": "P 59%, O 41%", "motion": "stretches P–O"}, {"frequency_cm-1": 775, "symmetry": "Au (∥ b)", "relative_intensity": 5, "raman_active": false, "kinetic_energy": "P 58%, O 42%", "motion": "stretches P–O"}, {"frequency_cm-1": 925, "symmetry": "Ag", "relative_intensity": null, "raman_active": true, "kinetic_energy": "O 68%, P 32%", "motion": "stretches P–O"}, {"frequency_cm-1": 926, "symmetry": "Bg", "relative_intensity": null, "raman_active": true, "kinetic_energy": "O 68%, P 32%", "motion": "stretches P–O"}, {"frequency_cm-1": 927, "symmetry": "Au (∥ b)", "relative_intensity": 55, "raman_active": false, "kinetic_energy": "O 67%, P 33%", "motion": "stretches P–O"}, {"frequency_cm-1": 928, "symmetry": "Bu (⊥ b)", "relative_intensity": 82, "raman_active": false, "kinetic_energy": "O 67%, P 33%", "motion": "stretches P–O"}, {"frequency_cm-1": 952, "symmetry": "Ag", "relative_intensity": null, "raman_active": true, "kinetic_energy": "O 73%, P 27%", "motion": "stretches P–O"}, {"frequency_cm-1": 954, "symmetry": "Au (∥ b)", "relative_intensity": 43, "raman_active": false, "kinetic_energy": "O 72%, P 28%", "motion": "stretches P–O"}, {"frequency_cm-1": 987, "symmetry": "Bu (⊥ b)", "relative_intensity": 100, "raman_active": false, "kinetic_energy": "O 76%, P 24%", "motion": "stretches P–O"}, {"frequency_cm-1": 990, "symmetry": "Bu (⊥ b)", "relative_intensity": 53, "raman_active": false, "kinetic_energy": "O 78%, P 22%", "motion": "stretches P–O"}, {"frequency_cm-1": 992, "symmetry": "Bg", "relative_intensity": null, "raman_active": true, "kinetic_energy": "O 76%, P 24%", "motion": "stretches P–O"}, {"frequency_cm-1": 1002, "symmetry": "Bg", "relative_intensity": null, "raman_active": true, "kinetic_energy": "O 76%, P 24%", "motion": "stretches P–O"}, {"frequency_cm-1": 1023, "symmetry": "Bu (⊥ b)", "relative_intensity": 24, "raman_active": false, "kinetic_energy": "O 74%, P 26%", "motion": "stretches P–O"}, {"frequency_cm-1": 1025, "symmetry": "Au (∥ b)", "relative_intensity": 22, "raman_active": false, "kinetic_energy": "O 74%, P 26%", "motion": "stretches P–O"}, {"frequency_cm-1": 1030, "symmetry": "Bg", "relative_intensity": null, "raman_active": true, "kinetic_energy": "O 75%, P 25%", "motion": "stretches P–O"}, {"frequency_cm-1": 1032, "symmetry": "Ag", "relative_intensity": null, "raman_active": true, "kinetic_energy": "O 75%, P 25%", "motion": "stretches P–O"}, {"frequency_cm-1": 1036, "symmetry": "Ag", "relative_intensity": null, "raman_active": true, "kinetic_energy": "O 76%, P 24%", "motion": "stretches P–O"}, {"frequency_cm-1": 1053, "symmetry": "Au (∥ b)", "relative_intensity": 6, "raman_active": false, "kinetic_energy": "O 76%, P 24%", "motion": "stretches P–O"}, {"frequency_cm-1": 1072, "symmetry": "Au (∥ b)", "relative_intensity": 17, "raman_active": false, "kinetic_energy": "O 88%", "motion": "stretches P–O"}, {"frequency_cm-1": 1079, "symmetry": "Bu (⊥ b)", "relative_intensity": 3, "raman_active": false, "kinetic_energy": "O 92%", "motion": "stretches P–O"}, {"frequency_cm-1": 1082, "symmetry": "Bg", "relative_intensity": null, "raman_active": true, "kinetic_energy": "O 93%", "motion": "stretches P–O"}, {"frequency_cm-1": 1087, "symmetry": "Ag", "relative_intensity": null, "raman_active": true, "kinetic_energy": "O 91%", "motion": "stretches P–O"}, {"frequency_cm-1": 1091, "symmetry": "Au (∥ b)", "relative_intensity": 3, "raman_active": false, "kinetic_energy": "O 95%", "motion": "stretches P–O"}, {"frequency_cm-1": 1092, "symmetry": "Ag", "relative_intensity": null, "raman_active": true, "kinetic_energy": "O 90%", "motion": "stretches P–O"}, {"frequency_cm-1": 1099, "symmetry": "Bg", "relative_intensity": null, "raman_active": true, "kinetic_energy": "O 87%", "motion": "stretches P–O"}, {"frequency_cm-1": 1101, "symmetry": "Bu (⊥ b)", "relative_intensity": 41, "raman_active": false, "kinetic_energy": "O 85%", "motion": "stretches P–O"}, {"frequency_cm-1": 1151, "symmetry": "Bu (⊥ b)", "relative_intensity": 0, "raman_active": false, "kinetic_energy": "O 77%, P 23%", "motion": "stretches P–O"}, {"frequency_cm-1": 1151, "symmetry": "Bg", "relative_intensity": null, "raman_active": true, "kinetic_energy": "O 77%, P 23%", "motion": "stretches P–O"}, {"frequency_cm-1": 1154, "symmetry": "Au (∥ b)", "relative_intensity": 5, "raman_active": false, "kinetic_energy": "O 76%, P 24%", "motion": "stretches P–O"}, {"frequency_cm-1": 1154, "symmetry": "Ag", "relative_intensity": null, "raman_active": true, "kinetic_energy": "O 76%, P 24%", "motion": "stretches P–O"}, {"frequency_cm-1": 1162, "symmetry": "Bu (⊥ b)", "relative_intensity": 13, "raman_active": false, "kinetic_energy": "O 77%, P 23%", "motion": "stretches P–O"}, {"frequency_cm-1": 1162, "symmetry": "Bg", "relative_intensity": null, "raman_active": true, "kinetic_energy": "O 76%, P 24%", "motion": "stretches P–O"}, {"frequency_cm-1": 1164, "symmetry": "Au (∥ b)", "relative_intensity": 0, "raman_active": false, "kinetic_energy": "O 75%, P 25%", "motion": "stretches P–O"}, {"frequency_cm-1": 1168, "symmetry": "Ag", "relative_intensity": null, "raman_active": true, "kinetic_energy": "O 77%, P 23%", "motion": "stretches P–O"}, {"frequency_cm-1": 1173, "symmetry": "Bu (⊥ b)", "relative_intensity": 20, "raman_active": false, "kinetic_energy": "O 80%, P 20%", "motion": "stretches P–O"}, {"frequency_cm-1": 1174, "symmetry": "Bg", "relative_intensity": null, "raman_active": true, "kinetic_energy": "O 79%, P 21%", "motion": "stretches P–O"}, {"frequency_cm-1": 1178, "symmetry": "Ag", "relative_intensity": null, "raman_active": true, "kinetic_energy": "O 77%, P 23%", "motion": "stretches P–O"}, {"frequency_cm-1": 1181, "symmetry": "Au (∥ b)", "relative_intensity": 0, "raman_active": false, "kinetic_energy": "O 80%, P 20%", "motion": "stretches P–O"}, {"frequency_cm-1": 1284, "symmetry": "Au (∥ b)", "relative_intensity": 36, "raman_active": false, "kinetic_energy": "O 61%, P 39%", "motion": "stretches P–O"}, {"frequency_cm-1": 1286, "symmetry": "Bu (⊥ b)", "relative_intensity": 24, "raman_active": false, "kinetic_energy": "O 61%, P 39%", "motion": "stretches P–O"}, {"frequency_cm-1": 1289, "symmetry": "Bg", "relative_intensity": null, "raman_active": true, "kinetic_energy": "O 58%, P 42%", "motion": "stretches P–O"}, {"frequency_cm-1": 1291, "symmetry": "Bu (⊥ b)", "relative_intensity": 36, "raman_active": false, "kinetic_energy": "O 61%, P 39%", "motion": "stretches P–O"}, {"frequency_cm-1": 1296, "symmetry": "Au (∥ b)", "relative_intensity": 2, "raman_active": false, "kinetic_energy": "O 60%, P 40%", "motion": "stretches P–O"}, {"frequency_cm-1": 1298, "symmetry": "Ag", "relative_intensity": null, "raman_active": true, "kinetic_energy": "O 59%, P 41%", "motion": "stretches P–O"}, {"frequency_cm-1": 1301, "symmetry": "Bg", "relative_intensity": null, "raman_active": true, "kinetic_energy": "O 61%, P 39%", "motion": "stretches P–O"}, {"frequency_cm-1": 1306, "symmetry": "Bg", "relative_intensity": null, "raman_active": true, "kinetic_energy": "O 56%, P 44%", "motion": "stretches P–O"}, {"frequency_cm-1": 1307, "symmetry": "Ag", "relative_intensity": null, "raman_active": true, "kinetic_energy": "O 57%, P 43%", "motion": "stretches P–O"}, {"frequency_cm-1": 1309, "symmetry": "Ag", "relative_intensity": null, "raman_active": true, "kinetic_energy": "O 56%, P 44%", "motion": "stretches P–O"}, {"frequency_cm-1": 1309, "symmetry": "Au (∥ b)", "relative_intensity": 66, "raman_active": false, "kinetic_energy": "O 56%, P 44%", "motion": "stretches P–O"}, {"frequency_cm-1": 1312, "symmetry": "Bg", "relative_intensity": null, "raman_active": true, "kinetic_energy": "O 58%, P 42%", "motion": "stretches P–O"}, {"frequency_cm-1": 1313, "symmetry": "Bu (⊥ b)", "relative_intensity": 60, "raman_active": false, "kinetic_energy": "O 55%, P 45%", "motion": "stretches P–O"}, {"frequency_cm-1": 1318, "symmetry": "Bu (⊥ b)", "relative_intensity": 11, "raman_active": false, "kinetic_energy": "O 55%, P 45%", "motion": "stretches P–O"}, {"frequency_cm-1": 1327, "symmetry": "Ag", "relative_intensity": null, "raman_active": true, "kinetic_energy": "O 60%, P 40%", "motion": "stretches P–O"}, {"frequency_cm-1": 1330, "symmetry": "Bu (⊥ b)", "relative_intensity": 67, "raman_active": false, "kinetic_energy": "O 55%, P 45%", "motion": "stretches P–O"}, {"frequency_cm-1": 1330, "symmetry": "Bg", "relative_intensity": null, "raman_active": true, "kinetic_energy": "O 55%, P 45%", "motion": "stretches P–O"}, {"frequency_cm-1": 1353, "symmetry": "Ag", "relative_intensity": null, "raman_active": true, "kinetic_energy": "O 58%, P 42%", "motion": "stretches P–O"}, {"frequency_cm-1": 1383, "symmetry": "Au (∥ b)", "relative_intensity": 5, "raman_active": false, "kinetic_energy": "O 57%, P 43%", "motion": "stretches P–O"}, {"frequency_cm-1": 1401, "symmetry": "Au (∥ b)", "relative_intensity": 0, "raman_active": false, "kinetic_energy": "O 56%, P 44%", "motion": "stretches P–O"}]}, "structure": {"cell": {"a": 12.919, "b": 12.791, "c": 12.467, "beta": 91.43}, "sites": [["Y", "4e", 0, 0.0201, 0.25], ["Y", "4e", 0, 0.4684, 0.25], ["P", "8f", 0.0239, 0.3486, 0.5336], ["P", "8f", 0.146, 0.034, 0.9996], ["P", "8f", 0.1488, 0.1683, 0.6029], ["P", "8f", 0.1779, 0.2483, 0.2605], ["P", "8f", 0.1823, 0.3632, 0.8906], ["O", "8f", 0.0239, 0.3983, 0.4273], ["O", "8f", 0.0602, 0.4028, 0.6327], ["O", "8f", 0.0769, 0.0655, 0.087], ["O", "8f", 0.0855, 0.2393, 0.5223], ["O", "8f", 0.0899, 0.1287, 0.693], ["O", "8f", 0.0918, 0.3019, 0.9437], ["O", "8f", 0.113, 0.038, 0.8863], ["O", "8f", 0.1161, 0.1549, 0.2844], ["O", "8f", 0.1291, 0.3491, 0.2322], ["O", "8f", 0.1527, 0.4516, 0.8219], ["O", "8f", 0.1935, 0.0822, 0.5273], ["O", "8f", 0.2419, 0.2731, 0.8348], ["O", "8f", 0.2441, 0.2375, 0.636], ["O", "8f", 0.2496, 0.3966, 0.9916]], "relaxed_in": "r²SCAN", "starting_structure": "a calculated one from the Materials Project"}, "ground_state": {"method": "r²SCAN", "program": "dft", "energy_above_hull_meV_per_atom": 0, "magnetic_order": "none"}, "notes_on_the_results": {"notes": ["The second strongest line, at 928 cm⁻¹, is 82% as strong as the strongest, so a small error could make them change places.", "The Born charges, as means over directions and each element's atoms, are 4.19 for Y, 3.65 for P and −1.60 for O. A line's dipole needn't follow from the mean Born charges, since their principal values run from −3.44 to −0.83 for O."]}, "run_times": {"this_property": ["r²SCAN DFPT Γ-point phonons, permittivity and Born charges with their ground state (80 atoms, 12 k-points, further k-points of its own for the field's response): 7.9 min on 16 vCPUs (AMD EPYC)."]}}